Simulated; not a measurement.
{"formula": "Ba3Ge2N2", "space_group": "P2_1/m", "property": "surface energy and work function", "of": {"face": "(0 0 1)", "termination": "BaGe, with N at 1.10 Å beneath it as cut"}, "method": {"name": "r²SCAN+rVV10 on a slab", "program": "dft", "known_error": "In our r²SCAN tests, work functions were 0.2 eV too low on average and up to 0.7 (37 faces of 16 crystals), and five elements' mean surface energies within 21% of measurement; compounds' are untested."}, "notes": ["The surface stress is rough: in our test on one face of a metal, it went from 0.8 to 1.9 N/m with the mesh and the thickness.", "The cut breaks 12.9 Ba–Ge (3.54 to 3.82 Å), 5.2 Ba–N (2.65 Å) and 5.2 Ge–Ge (2.48 Å) bonds per nm², for the two new faces together.", "The slab is bare and stoichiometric. A learned potential (PET-OMat) chose its cut and starting positions, from which r²SCAN+rVV10 relaxed it. A reconstruction may have been missed, and no other thickness was tried."], "caution": "Some of these results are doubtful; see the notes after them.", "values": {"surface_energy_J_per_m2": 0.91, "work_function_eV": 2.37, "tensile_surface_stress_averaged_over_directions_N_per_m": 0.4, "outer_atoms_move_out_from_slab_middle_A": {"Ba": -0.02, "Ge": {"least": -0.1, "greatest": 0.31}}}, "structure": {"cell": {"a": 9.628, "b": 4.016, "c": 10.111, "beta": 113.67}, "sites": [["Ba", "2e", 0.0284, 0.25, 0.1738], ["Ba", "2e", 0.6158, 0.25, 0.8571], ["Ba", "2e", 0.8129, 0.25, 0.4414], ["Ge", "2e", 0.2469, 0.25, 0.8468], ["Ge", "2e", 0.4222, 0.25, 0.4453], ["N", "2e", 0.0702, 0.25, 0.6756], ["N", "2e", 0.1809, 0.25, -0.0016]], "relaxed_in": "r²SCAN+rVV10", "starting_structure": "a measured one from the Crystallography Open Database", "slab": {"atoms": 56, "thickness_A": 18.5, "surface_cell": {"a": 8.03, "b": 9.63, "gamma": 90.0}}}, "ground_state": {"method": "r²SCAN+rVV10", "program": "dft", "energy_above_hull_meV_per_atom": 0, "magnetic_order": "none"}, "notes_on_the_results": {"notes": ["Relaxing forms new Ge–Ge bonds of 2.23 Å in place of severed ones, and doubles the face's cell.", "It moves Ge atoms by up to 2.1 Å, so the values are of a face that has rearranged, and may no longer end as it was cut.", "Another cut of this face gives 1.03 J/m², as the mean of its two sides.", "Another cut of this face gives 1.1 J/m², as the mean of its two sides."]}, "run_times": {"this_property": ["The learned potential PET-OMat, first guess at the structure, which DFT may not use (14 atoms): 10 s on 4 vCPUs (AMD EPYC).", "The learned potential PET-OMat, screening and relaxations of candidate slabs, 3 runs (at most 112 atoms): from 84 s (1 face) to 6.7 min (16 faces) on 16 vCPUs (AMD EPYC), summing to 10 min.", "r²SCAN+rVV10 relaxation in a fixed cell, 5 runs (cell with vacuum): from 13 min (28 atoms, 36 k-points, 7 steps) to 36 min (56 atoms, 20 k-points, 6 steps) on 16 vCPUs, summing to 1.8 h.", "r²SCAN+rVV10 single point, 9 runs: from 42 s (14 atoms, 588 k-points) to 10 min (56 atoms, 42 k-points, cell with vacuum) on 16 vCPUs, summing to 29 min.", "Together these used 39 vCPU-hours.", "These runs were for 5 cuts of its faces together."]}}